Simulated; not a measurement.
{"material": "amorphous B₄₉H₃₀N₂₁ at 2.272 g/cm³", "nominal_atomic_percent": {"B": 49.0, "H": 30.0, "N": 21.0}, "how_its_cells_were_made": "Learned potentials (NEPs) cooled 6 melts of about 127 atoms (starting temperature 3300 to 4000 K) at 7.1 to 35 K/ps, at the stated density. Of several coolings of each, the amorphous one of lowest energy was annealed by the learned potential PET-MAD. The amorphous ones were 5 from NEP89. VASP, in r²SCAN+rVV10 without spin, then relaxed each glass's atoms at 0 K. Springs hindered gas molecules from forming while it was hot. The density is an input. So fast a quench leaves far more dangling bonds than a real film has, and the composition may really crystallise or unmix.", "remarks": ["Some of these results are doubtful; see the notes after them."], "cell": "Number 5 of 5. One cell's values scatter about the glass's.", "atoms_in_the_cell": {"B": 62, "H": 39, "N": 27}, "structure": {"method": "A learned potential's quench, last relaxed in r²SCAN+rVV10 by our DFT code.", "cubic_cell_side_angstrom": 9.264, "positions_angstrom": {"B": [[4.31, 2.35, 6.61], [2.33, 7.33, 3.32], [2.44, 2.28, 8.78], [3.82, 7.35, 8.27], [0.47, 5.06, 1.32], [0.83, 2.71, 9.15], [5.25, 5.03, 9.22], [3.31, 0.46, 3.89], [6.77, 5.95, 4.57], [1.21, 2.78, 2.25], [4.88, 6.45, 2.2], [5.4, 0.73, 7.66], [6.11, 3.2, 2.11], [5.04, 0.56, 0.17], [6.19, 7.39, 4.3], [1.86, 4.72, 3.73], [3.8, 0.66, 6.9], [2.76, 4.41, 2.0], [0.47, 6.56, 4.7], [4.24, 5.14, 6.41], [7.3, 1.25, 3.22], [2.13, 6.55, 7.87], [2.45, 5.05, 7.04], [6.1, 0.48, 4.3], [5.44, 6.6, 8.54], [8.36, 7.59, 8.14], [8.64, 6.51, 1.31], [6.45, 4.25, 0.88], [8.1, 8.47, 5.64], [5.51, 3.24, 9.12], [3.36, 0.83, 0.38], [4.49, 2.14, 0.75], [3.72, 2.78, 3.23], [2.08, 5.06, 8.72], [4.83, 7.79, 3.66], [3.09, 3.5, 7.58], [0.11, 0.84, 1.81], [3.38, 4.98, 0.62], [3.26, 6.53, 6.65], [7.68, 5.97, 6.0], [6.06, 5.05, 2.45], [2.73, 6.5, 0.19], [4.75, 3.76, 7.64], [3.97, 9.03, 8.36], [5.66, 5.27, 7.42], [6.62, 6.7, 2.73], [6.98, 3.38, 6.3], [4.39, 6.39, 0.59], [2.67, 1.95, 7.02], [5.95, 2.54, 7.43], [3.81, 3.53, 9.12], [8.71, 1.59, 5.28], [2.53, 0.67, 8.16], [8.27, 8.33, 3.37], [7.04, 3.5, 4.36], [6.18, 1.7, 8.87], [4.88, 6.7, 6.95], [1.42, 2.23, 3.88], [9.25, 4.16, 5.21], [5.5, 0.82, 2.62], [1.09, 9.07, 4.95], [8.75, 0.74, 7.58]], "H": [[8.5, 2.66, 1.2], [0.06, 4.77, 8.54], [2.88, 8.23, 5.06], [4.82, 5.02, 2.57], [7.61, 1.27, 4.4], [1.91, 3.58, 5.46], [7.65, 4.7, 7.7], [7.56, 4.19, 0.44], [2.92, 0.35, 1.38], [5.46, 8.25, 1.52], [6.17, 0.03, 7.11], [4.47, 2.57, 5.47], [0.37, 2.55, 7.12], [3.84, 6.07, 3.96], [6.08, 3.24, 5.25], [5.83, 1.2, 5.19], [0.7, 6.38, 1.42], [1.33, 8.94, 6.12], [8.49, 5.13, 1.59], [5.36, 7.51, 6.24], [8.12, 3.13, 2.77], [7.57, 5.92, 8.98], [8.26, 2.68, 7.99], [1.52, 4.95, 6.36], [9.17, 9.01, 0.13], [6.3, 7.34, 8.83], [6.79, 7.59, 6.91], [2.15, 7.15, 0.95], [1.83, 1.91, 6.21], [1.57, 0.0, 8.12], [1.15, 7.16, 7.57], [1.02, 0.13, 1.53], [3.84, 9.26, 5.94], [6.79, 9.13, 1.18], [2.87, 7.04, 5.69], [4.43, 4.75, 5.31], [1.84, 7.74, 2.32], [2.25, 2.46, 1.72], [7.23, 1.48, 0.09]], "N": [[8.22, 3.12, 5.41], [1.61, 6.19, 4.0], [7.22, 2.73, 3.02], [3.31, 4.16, 3.29], [4.67, 0.01, 3.57], [6.68, 4.79, 3.84], [0.63, 1.23, 4.63], [8.33, 6.57, 9.13], [7.94, 7.18, 2.4], [9.17, 2.21, 7.96], [2.93, 1.8, 3.86], [7.04, 4.85, 6.88], [7.02, 8.56, 4.49], [9.24, 8.0, 4.64], [8.33, 0.4, 2.6], [2.4, 8.63, 4.24], [8.71, 8.92, 8.5], [8.99, 5.53, 5.43], [1.27, 3.67, 4.66], [5.78, 9.22, 1.35], [8.29, 0.58, 6.28], [0.75, 4.41, 9.2], [4.9, 2.28, 2.27], [0.17, 2.24, 1.2], [7.79, 7.37, 6.74], [1.26, 4.37, 2.31], [3.82, 6.82, 3.27]]}}, "density": {"method": "It's an input.", "g_per_cm3": 2.27}, "pressure": {"method": "The static pressure at that density, in r²SCAN+rVV10 by our DFT code.", "known_error": "It was within 1.5 GPa of VASP's in 19 films. It depends on the quench, and isn't a prediction of a deposited film's stress.", "caution": "Some of these results are doubtful; see the notes after them.", "gpa": 11.6, "notes_on_the_results": {"caution": ["At this density the quenched network is strongly compressed, so the values below aren't those of a film that is free of stress."]}}, "thermal_conductivity": {"method": "Calculated by the harmonic theory of Allen and Feldman, in r²SCAN+rVV10 without spin, by our plane-wave PAW DFT code. That relaxed the cell's atoms again at its volume, to 0.003 eV/Å, and found its force constants by perturbation theory, at 500 eV and the k-point (¼, ¼, ¼). They were interpolated to 4×4×4 wavevectors, with the long-ranged forces of the Born charges. A mode's diffusivity sums its couplings to the others by the heat flux, and we gave that sum's delta function a Gaussian's standard deviation of 2.3 meV, which is four spacings of the lower half of the modes. The modes have Bose–Einstein statistics, and the structure is frozen at every temperature. Anharmonicity, the long free paths of sound waves, any electrons' heat and a film's interfaces are left out.", "known_error": "It failed its check, and can read far too low. For 17 films of silicon nitride, silicon and carbon at room temperature, it gave a median 0.7 of the measured value, and 0.4 to 1.0 for eight in ten. It told them apart no better than one constant does. Hydrogenated silicon came out at a third of the measured value, and a bulk diamond-like carbon at under a tenth. Three carbon films read 0.8 to 1.5 at room temperature, and 0.4 to 0.9 at 100 K.", "cautions": ["Some of these results are doubtful; see the notes after them."], "at_300_k_w_per_m_k": 1.32, "along_x_y_and_z_at_300_k_w_per_m_k": [1.17, 1.65, 1.15], "by_temperature_w_per_m_k": {"100 K": 0.423, "150 K": 0.698, "200 K": 0.943, "250 K": 1.15, "300 K": 1.32, "400 K": 1.58, "500 K": 1.74, "600 K": 1.86}, "notes_on_the_results": {"cautions": ["In this cell, halving or doubling the Gaussian changes the value at 300 K by 11%.", "In this cell, halving or doubling the Gaussian changes the value at 100 K by 31%."]}}, "dielectric_response": {"method": "Perturbation theory in r²SCAN+rVV10 by our DFT code, on a shifted 2×2×2 mesh, with the ions' part from the harmonic modes at Γ. One soft mode can dominate that part in a cell.", "known_error": "These weren't checked against measurements, and defect levels in a quenched cell's gap can inflate them. In 16 cells the electronic constant was a median 7% above that of a method in VASP, and the static one 11%.", "electronic_dielectric_constant": 5.55, "static_dielectric_constant": 7.59, "mean_born_charges_e": {"B": 0.84, "H": -0.02, "N": -1.9}}, "notes_on_the_results": {"remarks": ["1 of the 6 melts ended with crystallites or stacked layers, and is left out."]}, "run_times": ["r²SCAN+rVV10 relaxation, perturbation theory with a field and Allen–Feldman sums in our DFT code (128 atoms): 492 s on 16 vCPUs (AMD EPYC)."]}